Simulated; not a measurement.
{"formula": "C10H2Ag4O8", "space_group": "P2_1/c", "property": "Bader charges", "method": {"name": "r²SCAN+rVV10, with Bader's analysis of the density", "program": "our DFT code", "known_error": "In our tests on over 100 crystals, our DFT code's and VASP's mean charges of an element differed by 0.01 e in the median, and by about 0.3 e at most, in perchlorates, where our DFT code's match a calculation with all the electrons."}, "notes": ["Sites are numbered by element in the order of the structure's list, and are given only where an element's atoms differ by 0.05 e or more.", "A Bader charge is not an oxidation state: in a salt it's usually smaller, and in an alloy it also counts how the atoms share the space.", "Our own script averages the atoms' charges, and gives any maximum of the density on a bond between two like atoms of a non-metal or metalloid to those atoms.", "The remaining notes are on the crystal's structure and ground state.", "r²SCAN+rVV10 puts Cu's and Ag's filled d levels too high, so such a compound's gap is typically 0.8 to 1.5 eV too narrow, and can close."], "caution": "The crystal's structure or ground state is in some doubt; see the notes after the results.", "values": {"mean_charges_e": {"Ag": 0.68, "H": 0.13, "C": 0.68, "O": -1.22}, "charges_of_unlike_sites_e": {"C1": 1.66, "C2": 1.75, "C3": -0.01, "C4": -0.01, "C5": 0.0}, "mean_basin_volumes_Å3": {"Ag": 18.2, "H": 5.2, "C": 7.7, "O": 13.8}}, "structure": {"cell": {"a": 8.353, "b": 6.134, "c": 10.649, "beta": 87.43}, "sites": [["Ag", "4e", 0.0797, 0.0484, 0.2115], ["Ag", "4e", 0.1472, 0.6669, 0.0651], ["H", "4e", 0.379, 0.1948, 0.6247], ["C", "4e", 0.193, 0.1689, 0.9377], ["C", "4e", 0.3248, 0.6994, 0.3007], ["C", "4e", 0.3504, 0.0798, 0.9721], ["C", "4e", 0.4196, 0.5905, 0.3998], ["C", "4e", 0.4308, 0.1692, 0.0719], ["O", "4e", 0.1011, 0.2407, 0.5215], ["O", "4e", 0.1571, 0.1479, 0.8247], ["O", "4e", 0.2158, 0.6724, 0.8432], ["O", "4e", 0.357, 0.66, 0.1872]], "relaxed_in": "r²SCAN+rVV10", "starting_structure": "a measured one from the Crystallography Open Database"}, "ground_state": {"method": "r²SCAN+rVV10", "program": "our DFT code", "energy_above_hull_meV_per_atom": 231, "magnetic_order": "none"}, "notes_on_the_results": {"notes": ["The remaining notes are on the crystal's structure and ground state.", "Its volume ends 5% smaller than in the measured structure from which it began."]}, "run_times": {"this_property": ["Our DFT code, r²SCAN+rVV10 single point with Bader charges (48 atoms, 72 k-points): 37 s on 16 vCPUs (AMD EPYC)."]}}